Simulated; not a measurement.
{"formula": "KCaSbI6", "space_group": "P312", "property": "band gap", "method": {"name": "HSE06, without phonons or spin–orbit coupling, but for the values that name the coupling", "program": "dft", "known_error": "In our tests on 31 oxides and halides of Zn, Cd, Ga, In, Ge, Sn or Sb, HSE06's gap was nearly always narrower than the measured one, by 0.55 eV on average."}, "notes": ["HSE06's band edges were sought on its k-mesh, at points where the ground state's bands lie at or near their edges, and where its own levels pointed to a narrower gap. So a place that symmetry doesn't fix is usually taken from those bands, and is only rough.", "The change that spin–orbit coupling makes to the gap is from HSE06 made self-consistent with it.", "Coordinates of k are in the reciprocal axes of the conventional cell."], "values": {"band_gap_eV": 3.14, "gap_type": "direct", "valence_top_at": "near k = (0.33, 0.32, 0.22)", "conduction_bottom_at": "near k = (0.33, 0.32, 0.22)", "least_direct_gap_eV": 3.14, "band_gap_with_spin_orbit_eV": 2.74, "gap_type_with_spin_orbit": "indirect", "least_direct_gap_with_spin_orbit_eV": 2.77}, "structure": {"cell": {"a": 7.86, "c": 7.392}, "sites": [["K", "1a", 0, 0, 0], ["Ca", "1d", "1/3", "2/3", 0.5], ["Sb", "1f", "2/3", "1/3", 0.5], ["I", "6l", 0.3688, 0.0078, 0.7404]], "relaxed_in": "r²SCAN+rVV10", "starting_structure": "a calculated one from the Alexandria database"}, "ground_state": {"method": "r²SCAN+rVV10", "program": "dft", "energy_above_hull_meV_per_atom": 33, "band_gap_eV": 2.73, "band_gap_with_spin_orbit_eV": 2.35, "magnetic_order": "none"}, "run_times": {"this_property": ["HSE06 single point with band energies, 2 runs (9 atoms): 44 s (12 k-points, bands at 3 k-points) and 66 s (3×3×3 k-mesh, bands at 6 k-points) on 16 vCPUs (Intel Xeon).", "HSE06+SOC single point with band energies (9 atoms, 12 k-points, bands at 3 k-points): 2.6 min on 32 vCPUs (Intel Xeon).", "Together these used 1.9 vCPU-hours."]}}